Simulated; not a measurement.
{"formula": "Ca8Ga2Al", "space_group": "C2/m", "property": "surface energy and work function", "of": {"face": "(1 0 0)", "terminations": ["half a plane of Ca, with Ca at 1.21 Å and Al at 1.72 Å beneath it as cut", "half a plane of Ca, with Ca at 1.25 Å and Ga at 1.40 Å beneath it as cut"]}, "method": {"name": "r²SCAN on a slab", "program": "dft", "known_error": "In our r²SCAN tests on four faces of Fe and Ni, work functions were 0.25 to 1.0 eV too low, and Fe's mean surface energy matched measurement; other magnets' are untested."}, "notes": ["The slab was started in the crystal's magnetic order, and no other was tried at the face.", "The surface stress is rough: in our test on one face of a metal, it went from 0.8 to 1.9 N/m with the mesh and the thickness.", "The cut leaves half of one plane on each side, and a face that ends in a whole plane can have very different values.", "The slab's two sides differ, so its energy and stress are their means, and any pair of numbers is in the order of the terminations.", "The slab is bare and stoichiometric. A learned potential (PET-OMat) chose its cut and starting positions, from which r²SCAN relaxed it, with its middle held. A reconstruction may have been missed, and no other thickness was tried."], "caution": "The crystal's structure or ground state is in some doubt; see the notes after the results.", "structure": {"cell": {"a": 18.551, "b": 5.315, "c": 7.462, "beta": 110.75}, "sites": [["Ca", "4i", 0.0989, 0, 0.4546], ["Ca", "4i", 0.1706, 0, 0.9589], ["Ca", "4i", 0.3021, 0, 0.6966], ["Ca", "4i", 0.4708, 0, 0.2142], ["Ga", "4i", 0.3204, 0, 0.3065], ["Al", "2a", 0, 0, 0]], "relaxed_in": "r²SCAN", "starting_structure": "a calculated one from the Alexandria database", "slab": {"atoms": 44, "thickness_A": 17.3, "surface_cell": {"a": 7.46, "b": 10.63, "gamma": 90.0}}}, "values": {"mean_surface_energy_J_per_m2": 0.66, "work_function_eV": [2.65, 2.72], "mean_tensile_surface_stress_averaged_over_directions_N_per_m": 0.7, "outer_atoms_move_out_from_slab_middle_A": [{"Ca": 0.04}, {"Ca": 0.05}]}, "ground_state": {"method": "r²SCAN", "program": "dft", "energy_above_hull_meV_per_atom": 7, "magnetic_order": "ferromagnetic", "kind_of_order_is_decided_in_this_method": false}, "notes_on_the_results": {"notes": ["The cut breaks 18.9 Ca–Ca (3.52 to 4.03 Å), 5.0 Ca–Ga (3.10 to 3.25 Å) and 3.8 Ca–Al (3.23 to 3.29 Å) bonds per nm², for the two new faces together.", "Another cut of this face gives 0.64 J/m², as the mean of its two sides.", "The remaining notes are on the crystal's structure and ground state.", "The magnetic order is undecided, since no order with opposed spins was tried. DFT often gives a metal weak moments that the real one lacks, so this one's may not be real."]}, "run_times": {"this_property": ["The learned potential PET-OMat, first guess at the structure, which DFT may not use (11 atoms): 19 s on 4 vCPUs (Intel Xeon).", "The learned potential PET-OMat, screening and relaxations of candidate slabs, 3 runs (at most 96 atoms): from 22 s (1 face) to 4.6 min (15 faces) on 16 vCPUs (Intel Xeon), summing to 6.0 min.", "r²SCAN relaxation in a fixed cell, 4 runs (spin-polarised, cell with vacuum): from 82 s (22 atoms, 35 k-points, 5 steps) to 7.3 min (33 atoms, 21 k-points, 5 steps) on 16 vCPUs, summing to 15 min.", "r²SCAN single point, 8 runs (spin-polarised): from 82 s (11 atoms, 704 k-points) to 9.7 min (11 atoms, 800 k-points) on 16 vCPUs, summing to 40 min.", "Together these used 16 vCPU-hours.", "These runs were for 4 cuts of its faces together."]}}